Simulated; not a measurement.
{"formula": "YFeO3", "space_group": "P6_3/mmc", "property": "magnetocrystalline anisotropy and orbital moments", "method": {"name": "r²SCAN with spin–orbit coupling, in the projected form, by second variation", "program": "dft", "known_error": "On insulators with first-row d³ or high-spin d⁵ ions in our tests, it missed the measured anisotropy by up to 0.35 meV per magnetic atom. On eight of those in the DFT code, second variation missed by up to 0.13 meV, which was half of that crystal's measured value, and gave the wrong sign for one with a tiny anisotropy. r²SCAN has no unique form for spins that can tilt. On 60 random magnets with small cells, in the DFT code but with older PAW data and coarser k-meshes, the spin–orbit part in its multicollinear form, which we trust less, differed from the projected form's by a median of 21%, and had the other sign for 6. In the projected form, second variation came within 10% of self-consistent runs for 56 of the 58 of those that had both."}, "notes": ["These values belong to the calculated collinear order, which may well not be the real one, and another order would have others.", "None of the insulators with first-row d³ or high-spin d⁵ ions that we set against measurement had a measured anisotropy over 0.3 meV per magnetic atom. Where the calculated one was larger, PBE and r²SCAN have differed by as much as a factor of two or three.", "The anisotropy is for 0 K, and includes the dipolar energy. We haven't tested the orbital moments against measurements.", "An element's sites are numbered as they come in the structure.", "The remaining notes are on the crystal's structure and ground state.", "In our tests on oxides, the gap in r²SCAN with a U missed measured ones by 0.5 eV on average, and was about as often too wide as too narrow.", "r²SCAN+U can choose the wrong magnetic order, or give one to a crystal that really has none."], "caution": "The crystal's structure or ground state is in some doubt; see the notes after the results.", "values": {"anisotropy_constant_MJ_per_m3": 0.83, "anisotropy_energy_meV_per_magnetic_atom": 0.33, "easy_axis": "c", "hard_axis": "[120]", "direction_is_clear_of_the_known_error": false, "orbital_moments_μB": {"spins along c": {"Fe": 0.02}, "spins along a": {"Fe": 0.016}}}, "measured": ["Measured on YFeO3 (Pnma): magnetic anisotropy constant 0.043 MJ/m³ (uniaxial constant Ku).", "Measured on YFeO3 (orthorhombic perovskite, Pnma): magnetic anisotropy constant 0.053 MJ/m³ (293 K, uniaxial perpendicular anisotropy Ku)."], "structure": {"cell": {"a": 3.526, "c": 11.719}, "sites": [["Y", "2a", 0, 0, 0], ["Fe", "2c", "1/3", "2/3", 0.25], ["O", "2b", 0, 0, 0.25], ["O", "4f", "1/3", "2/3", 0.0856]], "relaxed_in": "r²SCAN+U (U = 2.5 eV on Fe)", "starting_structure": "a calculated one from the Materials Cloud three-dimensional crystals database, as copied in the data set Massive Atomic Diversity"}, "ground_state": {"method": "r²SCAN+U", "program": "dft", "energy_above_hull_meV_per_atom": 43, "magnetic_order": "antiferromagnetic"}, "notes_on_the_results": {"notes": ["In the calculated order, spins are opposed in 2/3 of the Fe–Fe pairs at 3.53 Å. The real crystal's pattern can be another.", "Spin–orbit coupling is added to the collinear state by second variation. In r²SCAN the spin moments within atomic spheres are Fe ±3.73, O1 ±0.08, O2 ±0.11 μB. This calculation leaves out the U, so its moments and gap differ from the ground state's. Without spin–orbit coupling, and on a rough k-mesh, the gap is about 1.3 eV.", "The easiest direction comes out as c. Spins along a cost 0.327 meV per magnetic atom more, and along [120], the hardest, 0.405. The barrier between the first two is K = 0.83 MJ/m³. In our tests on insulators semilocal functionals have missed by as much as this K, so which direction is easiest is in some doubt. The order has less symmetry than the crystal, and this is for the domain whose spins are reversed by the shortest step along [110] and kept by that along a.", "In meV per magnetic atom, the energy along a less that along c is made of +0.331 from spin–orbit coupling in second variation and −0.004 from the dipolar fields between the atoms (without a sample's shape). Half the change in each element's spin–orbit energy is Y +0.027, Fe +0.335, O −0.025. That splits what two elements cause together equally between them, and would add up to the first part if second order were exact.", "Orbital moments are means over a site's atoms, projected on orthogonalised (Löwdin) atomic orbitals, in second variation, and positive where parallel to the atom's spin.", "The dipolar part is summed over the spin density of the run without spin–orbit coupling. It leaves out each atom's field on itself, taking an atom to be all the points that lie nearest to it. With touching spheres as the atoms, it would be −0.019 meV per magnetic atom, in place of −0.004.", "In its projected form, r²SCAN sees the spin density only along the direction that is being tested, so a tilt of the spins away from that direction has no exchange field.", "The finest k-mesh has 256 points, with a smearing of 0.05 eV. The directions are compared by their free energies at that smearing. The PAW data and the cutoff, of 594 eV, are the defaults of the DFT code.", "The remaining notes are on the crystal's structure and ground state.", "The crystal lies 43 meV per atom above another structure of this formula, a measured one (COD 2101386) in space group Pnma.", "A non-collinear magnetic order, of which none was calculated, is likely to be lower.", "In its magnetic order, a distortion shifts atoms by up to 0.03 Å, which is averaged out in the structure that is given."]}, "run_times": {"this_property": ["r²SCAN single point (20 atoms, 32 k-points, spin-polarised): 23 s on 4 vCPUs (Intel Xeon).", "NumPy and SciPy, dipolar sum over the spin density: 15 s on 4 vCPUs (Intel Xeon).", "r²SCAN single point with force-theorem magnetic anisotropy, continued from the converged state, 2 runs (20 atoms, 32 k-points, spin-polarised): 74 s and 2.9 min (256-point k-mesh for the non-self-consistent bands) on 4 vCPUs (Intel Xeon).", "Together these used 19 vCPU-minutes."]}}